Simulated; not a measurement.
{"formula": "NaInF3", "space_group": "C2/m", "property": "refractive index and optical absorption", "method": {"name": "r²SCAN by independent particles, moved to HSE06's gap, without excitons, local fields, phonons or spin–orbit coupling", "program": "dft", "known_error": "In our tests on 54 crystals with direct gaps over 1.2 eV, it missed the refractive index measured below the gap by 3% on average, while Abbe numbers were about a quarter too high, and absorption near the edge was often only half the measured."}, "notes": ["The onsets share the error of HSE06's gap. In our tests on 31 oxides and halides of Zn, Cd, Ga, In, Ge, Sn or Sb, HSE06's gap was nearly always narrower than the measured one, by 0.55 eV on average.", "Coordinates of k are in the reciprocal axes of the conventional cell.", "The remaining notes are on the crystal's structure and ground state.", "The gap of a halide in r²SCAN is typically 25 to 35% too narrow, by our tests."], "caution": "The crystal's structure or ground state is in some doubt; see the notes after the results.", "structure": {"cell": {"a": 11.916, "b": 3.367, "c": 8.236, "beta": 108}, "sites": [["Na", "4i", 0.1802, 0, 0.1179], ["In", "4i", 0.4513, 0, 0.3259], ["F", "4i", 0.0466, 0, 0.2544], ["F", "4i", 0.1813, 0, 0.705], ["F", "4i", 0.3646, 0, 0.0655]], "relaxed_in": "r²SCAN", "starting_structure": "a calculated one from the Alexandria database"}, "values": {"refractive_index_at_long_wavelengths": 1.58, "electronic_permittivity": 2.48, "refractive_index_at_589_nm": 1.61, "refractive_index_at_589_nm_by_polarisation": {"at 9° from a": 1.53, "along b": 1.6, "nearly perpendicular to the ab plane": 1.68}, "birefringence_at_long_wavelengths": 0.12, "birefringence_at_589_nm": 0.147, "abbe_number": 25, "onset_of_direct_absorption_at_1_per_μm_eV": 4.59, "onset_above_band_gap_eV": 1.17, "onset_of_direct_absorption_at_10_per_μm_eV": 4.87, "direct_absorption_at_589_nm_per_μm": 0, "efficiency_of_an_ideal_solar_cell_0.5_μm_thick_by_direct_absorption_percent": 0.0}, "ground_state": {"method": "r²SCAN", "program": "dft", "energy_above_hull_meV_per_atom": 33, "magnetic_order": "none"}, "notes_on_the_results": {"notes": ["Every transition is moved up by 0.80 eV, which makes the least direct gap 4.59 eV, as in HSE06. The band gap in HSE06 is 3.42 eV, and without phonons nothing is absorbed between the two.", "The transition across r²SCAN's least direct gap, at the zone-boundary point k = (0, 0, 0.5), is allowed: its Kane energy 2|p|²/m is 2.39 eV, as a mean over polarisations.", "Some polarisation reaches 1 per μm at 4.59 eV, and each has done so by 5.67 eV. But they don't all reach it at once until 5.87 eV.", "Up to 12 eV, the mean ε₂, smoothed by 0.1 eV, has 5 peaks, of which the lowest in energy and the most prominent are 1.9 at 5.3 eV, 3.2 at 5.8 eV, 1.7 at 7.6 eV and 1.4 at 8.5 eV.", "The remaining notes are on the crystal's structure and ground state.", "The crystal's relaxation began in space group P-1 with 10 atoms in the primitive cell, and ended within 0.03 Å of the higher symmetry of space group C2/m.", "Learned potentials relaxed some other structures of this formula and put them higher, and DFT didn't calculate them, so one may still be lower."]}, "run_times": {"this_property": ["HSE06 single point with band energies (10 atoms, 84 k-points, bands at 6 k-points): 11 s on 16 vCPUs (AMD EPYC).", "r²SCAN single point with independent-particle optics (10 atoms, 140 k-points, 70-point k-mesh for the optics, 76 bands, k·p interpolation between the k-points): 62 s on 4 vCPUs (Intel Xeon).", "r²SCAN single point with independent-particle optics (10 atoms, 140 k-points, 1 k-point for the optics, 19 empty bands): 24 s on 4 vCPUs (Intel Xeon).", "Together these used 8.7 vCPU-minutes."]}}